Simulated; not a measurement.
{"formula": "C14H12CdN6O2S2", "space_group": "P2_1/c", "property": "Bader charges", "method": {"name": "r²SCAN+rVV10, with Bader's analysis of the density", "program": "our DFT code", "known_error": "In our tests on over 100 crystals, our DFT code's and VASP's mean charges of an element differed by 0.01 e in the median, and by about 0.3 e at most, in perchlorates, where our DFT code's match a calculation with all the electrons."}, "notes": ["Sites are numbered by element in the order of the structure's list, and are given only where an element's atoms differ by 0.05 e or more.", "A Bader charge is not an oxidation state: in a salt it's usually smaller, and in an alloy it also counts how the atoms share the space.", "Our own script averages the atoms' charges, and gives any maximum of the density on a bond between two like atoms of a non-metal or metalloid to those atoms.", "The remaining notes are on the crystal's structure and ground state.", "The gap in r²SCAN+rVV10 is typically 20 to 30% too narrow, by our tests."], "values": {"mean_charges_e": {"Cd": 1.26, "C": 0.44, "O": -1.26, "N": -1.35, "H": 0.24, "S": 0.14}, "charges_of_unlike_sites_e": {"C1": 0.56, "C2": 0.55, "C3": 0.53, "C4": -0.03, "C5": -0.02, "C6": -0.04, "C7": 1.56, "N1": -1.4, "N2": -1.33, "N3": -1.31, "H1": 0.11, "H2": 0.12, "H3": 0.15, "H4": 0.09, "H5": 0.46, "H6": 0.5}, "mean_basin_volumes_Å3": {"Cd": 15.5, "C": 9.7, "O": 17.8, "N": 16.7, "H": 4.8, "S": 30.6}}, "structure": {"cell": {"a": 11.541, "b": 9.365, "c": 8.068, "beta": 110.66}, "sites": [["Cd", "2a", 0, 0, 0], ["C", "4e", 0.0751, 0.1659, 0.4021], ["C", "4e", 0.2159, 0.0382, 0.8388], ["C", "4e", 0.2272, 0.6822, 0.4701], ["C", "4e", 0.322, 0.0128, 0.8005], ["C", "4e", 0.3331, 0.7164, 0.4356], ["C", "4e", 0.3834, 0.6165, 0.3523], ["C", "4e", 0.5001, 0.6559, 0.3216], ["O", "4e", 0.4522, 0.2258, 0.6297], ["N", "4e", 0.0214, 0.2425, 0.9436], ["N", "4e", 0.1706, 0.5558, 0.4246], ["N", "4e", 0.4517, 0.0607, 0.2595], ["H", "4e", 0.1654, 0.1372, 0.7993], ["H", "4e", 0.1845, 0.7431, 0.0338], ["H", "4e", 0.3537, 0.095, 0.7322], ["H", "4e", 0.3772, 0.6808, 0.9735], ["H", "4e", 0.3755, 0.09, 0.2859], ["H", "4e", 0.4875, -0.0383, 0.2976], ["S", "4e", 0.151, 0.0382, 0.3467]], "relaxed_in": "r²SCAN+rVV10", "starting_structure": "a measured one from the Crystallography Open Database"}, "ground_state": {"method": "r²SCAN+rVV10", "program": "our DFT code", "energy_above_hull_meV_per_atom": 202, "magnetic_order": "none"}, "notes_on_the_results": {"notes": ["The remaining notes are on the crystal's structure and ground state.", "Its volume ends 7% smaller than in the measured structure from which it began. The calculation leaves out thermal and zero-point expansion."]}, "run_times": {"this_property": ["Our DFT code, r²SCAN+rVV10 single point with Bader charges (74 atoms, 48 k-points): 45 s on 16 vCPUs (AMD EPYC)."]}}